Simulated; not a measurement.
{"formula": "NaBa2AmO6", "space_group": "Fm-3m", "property": "band gap", "method": {"name": "HSE06, without phonons or spin–orbit coupling, but for the values that name the coupling", "program": "dft", "known_error": "In our three tests on gaps that end in an empty f level, HSE06 without spin–orbit coupling lay 0 to 1.1 eV above the measured optical gap."}, "notes": ["HSE06's band edges were sought on its k-mesh, at points where the ground state's bands lie at or near their edges, and where its own levels pointed to a narrower gap. So a place that symmetry doesn't fix is usually taken from those bands, and is only rough.", "The change that spin–orbit coupling makes to the gap is from HSE06 made self-consistent with it.", "Coordinates of k are in the reciprocal axes of the conventional cell.", "The remaining notes are on the crystal's structure and ground state.", "Nearly all the compounds of Am from which the hull is built are copies of like elements' compounds, so a missing competing phase is likelier than usual.", "In our tests against measurement, r²SCAN bound trivalent americium too weakly, by about 0.8 eV for each Am atom, and tetravalent by 0.4. So it can make americium divalent where it really isn't."], "values": {"band_gap_eV": 3.78, "gap_type": "direct", "valence_top_at": "near k = (0.52, 0.52, 0.05)", "conduction_bottom_at": "near k = (0.52, 0.52, 0.05)", "least_direct_gap_eV": 3.78, "band_gap_with_spin_orbit_eV": 3.4, "least_direct_gap_with_spin_orbit_eV": 3.4}, "structure": {"cell": {"a": 8.483}, "sites": [["Na", "4a", 0, 0, 0], ["Ba", "8c", 0.25, 0.25, 0.25], ["Am", "4b", 0.5, 0.5, 0.5], ["O", "24e", 0.2674, 0, 0]], "relaxed_in": "r²SCAN", "starting_structure": "a guess, made by putting other elements into another crystal's structure, with its cell estimated from like compounds, by learned potentials and a fit to DFT's volumes"}, "ground_state": {"method": "r²SCAN", "program": "dft", "energy_above_hull_meV_per_atom": 10, "band_gap_eV": 1.63, "band_gap_with_spin_orbit_eV": 1.67, "magnetic_order": "none"}, "notes_on_the_results": {"notes": ["The conduction bands are as low at L, to within 0.01 eV."]}, "run_times": {"this_property": ["HSE06 single point with band energies, 2 runs (10 atoms): 19 s (4×4×4 k-mesh, bands at 2 k-points) and 21 s (3×3×3 k-mesh, bands at 3 k-points) on 16 vCPUs.", "HSE06+SOC single point with band energies (10 atoms, 3×3×3 k-mesh, bands at 3 k-points): 51 s on 16 vCPUs (AMD EPYC).", "Together these used 24 vCPU-minutes."]}}